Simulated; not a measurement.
{"series": "On SnF₄(001), one Sn atom takes 4 of an anionic ligand in exchange for the surface's halide", "what_changes": "the ligand", "about": "These values are gathered from the members' own records, and the series may have further members that aren't given here. A pair of members is compared in the methods that have both. The methods disagree on it if two put it in opposite orders, each by more than any stated margin, and it's otherwise too close to tell if one is within that margin. Signs are counted likewise. A percentage is null where the mean size is within the margin. Agreement between methods doesn't show that they're right.", "quantities": [{"quantity": "the energy to take up the last ligand from its acid, in eV", "methods_and_checks": ["A model of a step in thermal atomic layer etching. Materials and reagents are varied systematically, so this pair needn't be a known or workable etch. Each value is the energy of its equation's right side less the left, so a large positive one is a very unfavourable step. What isn't in square brackets is a gas. Each gas is the one written molecule, though some would condense or form dimers, as those of Al and Ga do strongly. Plane-wave PAW DFT, with no zero-point terms. Learned potentials proposed the structures, r²SCAN+rVV10 converged them, and any other method is a single point on those. RPBE has no dispersion term, so can put a state that dispersion binds, as it does a large adsorbed molecule, far too high. This sort missed our check against the temperatures at which chlorosilanes and TiCl₄ begin to etch fluoride powders, which tests only an order. Over 17 cases, the energy of an atom's whole removal from one flat face in r²SCAN+rVV10 put 28 of 38 like pairs (74%) in the measured order, where the mark was 75% and chance gives 50%. Those cases rest on seven slabs, and no other ligand or sort of surface was tested. With two or more ligands on the atom, one search alone can miss a far lower form. "], "members": [{"member": "Br", "note": "[Sn with 3 Br] + HBr → [Sn with 4 Br] + HF. By a learned potential, the surface with 3 Br on its Sn atom and 3 F fewer is metastable by about 0.7 eV.", "r²SCAN+rVV10": 0.06, "HSE06-D3(BJ)": -0.17, "rev-vdW-DF2": -0.29, "RPBE": -0.46, "ωB97M-V": 0.0}, {"member": "CF₃COO", "note": "[Sn with 3 CF₃COO] + CF₃COOH → [Sn with 4 CF₃COO] + HF. With 4 CF₃COO, the Sn atom has moved 3.2 Å from its site, and is already partly removed. By a learned potential, the surface with 3 CF₃COO on its Sn atom and 3 F fewer is metastable by about 0.4 eV.", "r²SCAN+rVV10": 0.13, "HSE06-D3(BJ)": 0.12, "rev-vdW-DF2": 0.52, "RPBE": 1.26, "ωB97M-V": 0.07}, {"member": "CH₃", "note": "No reliable value was found."}, {"member": "CH₃COO", "note": "[Sn with 3 CH₃COO] + CH₃COOH → [Sn with 4 CH₃COO] + HF. With 3 CH₃COO, the Sn atom has moved 2.3 Å from its site, and is already partly removed. With 4 CH₃COO, the Sn atom has moved 3.0 Å from its site, and is already partly removed.", "r²SCAN+rVV10": -0.1, "HSE06-D3(BJ)": -0.2, "rev-vdW-DF2": -0.12, "RPBE": 0.21, "ωB97M-V": -0.18}, {"member": "Cl", "note": "[Sn with 3 Cl] + HCl → [Sn with 4 Cl] + HF. With 3 Cl, 1 Cl lies under the surface, and no way there was calculated. So that state's energy isn't that of binding on top. With 4 Cl, 1 Cl lies under the surface, and no way there was calculated. So that state's energy isn't that of binding on top. By a learned potential, the surface with 3 Cl on its Sn atom and 3 F fewer is metastable by about 0.8 eV.", "r²SCAN+rVV10": 0.37, "HSE06-D3(BJ)": 0.2, "rev-vdW-DF2": 0.16, "RPBE": 0.12, "ωB97M-V": 0.39}, {"member": "C₂H₅", "note": "No reliable value was found."}, {"member": "H", "note": "[Sn with 3 H] + H₂ → [Sn with 4 H] + HF. With 3 H, 1 H lies under the surface, and no way there was calculated. So that state's energy isn't that of binding on top. With 4 H, 1 H lies under the surface, and no way there was calculated. So that state's energy isn't that of binding on top. By a learned potential, the surface with 4 H on its Sn atom and 4 F fewer is metastable by about 2.7 eV.", "r²SCAN+rVV10": 1.28, "HSE06-D3(BJ)": 1.04, "rev-vdW-DF2": 0.97, "RPBE": 0.72, "ωB97M-V": 1.24}, {"member": "HCOO", "note": "[Sn with 3 HCOO] + HCOOH → [Sn with 4 HCOO] + HF. By a learned potential, the surface with 4 HCOO on its Sn atom and 4 F fewer is metastable by about 0.3 eV.", "r²SCAN+rVV10": -0.18, "HSE06-D3(BJ)": -0.14, "rev-vdW-DF2": -0.24, "RPBE": 0.08, "ωB97M-V": -0.17}, {"member": "I", "note": "[Sn with 3 I] + HI → [Sn with 4 I] + HF. With 3 I, the Sn atom has moved 2.0 Å from its site, and is already partly removed. With 4 I, the Sn atom has moved 2.1 Å from its site, and is already partly removed. By a learned potential, the surface with 4 I on its Sn atom and 4 F fewer is metastable by about 2.1 eV.", "r²SCAN+rVV10": -0.06, "HSE06-D3(BJ)": -0.45, "rev-vdW-DF2": -0.29, "RPBE": -0.16, "ωB97M-V": -0.05}, {"member": "NH₂", "note": "[Sn with 3 NH₂] + NH₃ → [Sn with 4 NH₂] + HF. With 4 NH₂, 1 NH₂ lies under the surface, and no way there was calculated. So that state's energy isn't that of binding on top.", "r²SCAN+rVV10": 0.12, "HSE06-D3(BJ)": 0.19, "rev-vdW-DF2": -0.02, "RPBE": 0.51, "ωB97M-V": 0.08}, {"member": "NMe₂", "note": "[Sn with 3 NMe₂] + HNMe₂ → [Sn with 4 NMe₂] + HF. With 3 NMe₂, the Sn atom has moved 2.1 Å from its site, and is already partly removed. With 4 NMe₂, the Sn atom has moved 3.3 Å from its site, and is already partly removed. NMe₂ is dimethylamide. By a learned potential, the surface with 3 NMe₂ on its Sn atom and 3 F fewer is metastable by about 1.9 eV.", "r²SCAN+rVV10": 0.82, "HSE06-D3(BJ)": 0.51, "rev-vdW-DF2": 0.75, "RPBE": 1.18}, {"member": "OCH₃", "note": "[Sn with 3 OCH₃] + CH₃OH → [Sn with 4 OCH₃] + HF. By a learned potential, the surface with 4 OCH₃ on its Sn atom and 4 F fewer is metastable by about 0.4 eV.", "r²SCAN+rVV10": 0.62, "HSE06-D3(BJ)": 0.64, "rev-vdW-DF2": 0.48, "RPBE": 0.89, "ωB97M-V": 0.57}, {"member": "OH", "note": "[Sn with 3 OH] + H₂O → [Sn with 4 OH] + HF. With 3 OH, 1 OH lies under the surface, and no way there was calculated. So that state's energy isn't that of binding on top. On the surface SnH₄O₄F₂ is held as an anion, with a Bader charge of -1.2. With 4 OH, 2 OH lie under the surface, and no way there was calculated. So that state's energy isn't that of binding on top. Its own record lists a doubt.", "r²SCAN+rVV10": 0.03, "HSE06-D3(BJ)": -0.08, "rev-vdW-DF2": -0.12, "RPBE": -0.14, "ωB97M-V": 0.01}, {"member": "SCH₃", "note": "[Sn with 3 SCH₃] + CH₃SH → [Sn with 4 SCH₃] + HF. With 4 SCH₃, the Sn atom has moved 2.9 Å from its site, and is already partly removed. By a learned potential, the surface with 3 SCH₃ on its Sn atom and 3 F fewer is metastable by about 1.2 eV.", "r²SCAN+rVV10": 0.05, "HSE06-D3(BJ)": -0.23, "rev-vdW-DF2": -0.25, "RPBE": -0.33, "ωB97M-V": -0.02}, {"member": "acac", "note": "[Sn with 3 acac] + Hacac → [Sn with 4 acac] + HF. With 3 acac, the Sn atom has moved 4.6 Å from its site, and is already partly removed. On the surface SnC₂₀H₂₈O₈ is held as a cation, with a Bader charge of +0.8. With 4 acac, the Sn atom has moved 4.7 Å from its site, and is already partly removed. acac is acetylacetonate. By a learned potential, the surface with 3 acac on its Sn atom and 3 F fewer is metastable by about 0.8 eV. Its own record lists a doubt.", "r²SCAN+rVV10": -0.03, "HSE06-D3(BJ)": 0.1, "rev-vdW-DF2": 0.02, "RPBE": 1.43, "ωB97M-V": -0.2}, {"member": "hfac", "note": "[Sn with 3 hfac] + Hhfac → [Sn with 4 hfac] + HF. With 3 hfac, the Sn atom has moved 2.7 Å from its site, and is already partly removed. With 4 hfac, the Sn atom has moved 5.5 Å from its site, and is already partly removed. hfac is hexafluoroacetylacetonate. By a learned potential, the surface with 3 hfac on its Sn atom and 3 F fewer is metastable by about 0.5 eV. Its own record lists a doubt.", "r²SCAN+rVV10": 0.74, "HSE06-D3(BJ)": 0.75, "rev-vdW-DF2": 0.63, "ωB97M-V": 0.63}, {"member": "tfac", "note": "[Sn with 3 tfac] + Htfac → [Sn with 4 tfac] + HF. With 3 tfac, the Sn atom has moved 2.4 Å from its site, and is already partly removed. On the surface SnC₂₀H₁₆O₈F₁₂ is held as a cation, with a Bader charge of +0.4. With 4 tfac, the Sn atom has moved 5.5 Å from its site, and is already partly removed. tfac is trifluoroacetylacetonate. By a learned potential, the surface with 3 tfac on its Sn atom and 3 F fewer is metastable by about 0.8 eV. Its own record lists a doubt.", "r²SCAN+rVV10": 0.15, "HSE06-D3(BJ)": -0.07, "rev-vdW-DF2": 0.11, "RPBE": 0.31, "ωB97M-V": 0.02}]}, {"quantity": "the energy for the atom to leave with its ligands, in eV", "methods_and_checks": ["A model of a step in thermal atomic layer etching. Materials and reagents are varied systematically, so this pair needn't be a known or workable etch. Each value is the energy of its equation's right side less the left, so a large positive one is a very unfavourable step. What isn't in square brackets is a gas. Each gas is the one written molecule, though some would condense or form dimers, as those of Al and Ga do strongly. Plane-wave PAW DFT, with no zero-point terms. Learned potentials proposed the structures, r²SCAN+rVV10 converged them, and any other method is a single point on those. RPBE has no dispersion term, so can put a state that dispersion binds, as it does a large adsorbed molecule, far too high. This sort missed our check against the temperatures at which chlorosilanes and TiCl₄ begin to etch fluoride powders, which tests only an order. Over 17 cases, the energy of an atom's whole removal from one flat face in r²SCAN+rVV10 put 28 of 38 like pairs (74%) in the measured order, where the mark was 75% and chance gives 50%. Those cases rest on seven slabs, and no other ligand or sort of surface was tested. With two or more ligands on the atom, one search alone can miss a far lower form. "], "members": [{"member": "Br", "note": "[Sn with 4 Br] → [vacancy] + SnBr₄. By a learned potential, the surface with 4 Br on its Sn atom and 4 F fewer is metastable by about 0.5 eV.", "r²SCAN+rVV10": 1.85, "HSE06-D3(BJ)": 1.72, "rev-vdW-DF2": 1.38, "RPBE": -0.29, "ωB97M-V": 1.56}, {"member": "CF₃COO", "note": "[Sn with 4 CF₃COO] → [vacancy] + Sn(CF₃COO)₄. With 4 CF₃COO, the Sn atom has moved 3.2 Å from its site, and is already partly removed. By a learned potential, the surface with 4 CF₃COO on its Sn atom and 4 F fewer is metastable by about 0.4 eV.", "r²SCAN+rVV10": 3.37, "HSE06-D3(BJ)": 2.78, "rev-vdW-DF2": 2.17, "RPBE": -0.6, "ωB97M-V": 3.3}, {"member": "CH₃", "note": "[Sn with 4 CH₃] → [vacancy] + Sn(CH₃)₄. On the surface SnC₄H₁₂ is held as a cation, with a Bader charge of +0.7. With 4 CH₃, the Sn atom has moved 2.1 Å from its site, and is already partly removed. By a learned potential, the surface with 4 CH₃ on its Sn atom and 4 F fewer is metastable by about 2.2 eV. Its own record lists a doubt.", "r²SCAN+rVV10": 2.58, "HSE06-D3(BJ)": 2.32, "rev-vdW-DF2": 1.93, "RPBE": 0.09, "ωB97M-V": 2.26}, {"member": "CH₃COO", "note": "[Sn with 4 CH₃COO] → [vacancy] + Sn(CH₃COO)₄. With 4 CH₃COO, the Sn atom has moved 3.0 Å from its site, and is already partly removed.", "r²SCAN+rVV10": 4.16, "HSE06-D3(BJ)": 3.89, "rev-vdW-DF2": 3.18, "RPBE": 0.78, "ωB97M-V": 4.18}, {"member": "Cl", "note": "[Sn with 4 Cl] → [vacancy] + SnCl₄. With 4 Cl, 1 Cl lies under the surface, and no way there was calculated. So that state's energy isn't that of binding on top. By a learned potential, the surface with 4 Cl on its Sn atom and 4 F fewer is metastable by about 0.3 eV.", "r²SCAN+rVV10": 2.08, "HSE06-D3(BJ)": 1.87, "rev-vdW-DF2": 1.3, "RPBE": -0.67, "ωB97M-V": 1.82}, {"member": "C₂H₅", "note": "No reliable value was found."}, {"member": "H", "note": "[Sn with 4 H] → [vacancy] + SnH₄. With 4 H, 1 H lies under the surface, and no way there was calculated. So that state's energy isn't that of binding on top. By a learned potential, the surface with 4 H on its Sn atom and 4 F fewer is metastable by about 2.7 eV.", "r²SCAN+rVV10": 2.82, "HSE06-D3(BJ)": 2.67, "rev-vdW-DF2": 2.32, "RPBE": 1.06, "ωB97M-V": 2.57}, {"member": "HCOO", "note": "[Sn with 4 HCOO] → [vacancy] + Sn(HCOO)₄. By a learned potential, the surface with 4 HCOO on its Sn atom and 4 F fewer is metastable by about 0.3 eV.", "r²SCAN+rVV10": 4.05, "HSE06-D3(BJ)": 3.59, "rev-vdW-DF2": 3.0, "RPBE": 0.49, "ωB97M-V": 3.99}, {"member": "I", "note": "[Sn with 4 I] → [vacancy] + SnI₄. With 4 I, the Sn atom has moved 2.1 Å from its site, and is already partly removed. By a learned potential, the surface with 4 I on its Sn atom and 4 F fewer is metastable by about 2.1 eV.", "r²SCAN+rVV10": 1.82, "HSE06-D3(BJ)": 1.87, "rev-vdW-DF2": 1.46, "RPBE": -0.42, "ωB97M-V": 1.56}, {"member": "NH₂", "note": "[Sn with 4 NH₂] → [vacancy] + Sn(NH₂)₄. With 4 NH₂, 1 NH₂ lies under the surface, and no way there was calculated. So that state's energy isn't that of binding on top.", "r²SCAN+rVV10": 6.35, "HSE06-D3(BJ)": 5.91, "rev-vdW-DF2": 5.62, "RPBE": 3.18, "ωB97M-V": 6.06}, {"member": "NMe₂", "note": "[Sn with 4 NMe₂] → [vacancy] + Sn(NMe₂)₄. With 4 NMe₂, the Sn atom has moved 3.3 Å from its site, and is already partly removed. By a learned potential, the surface with 4 NMe₂ on its Sn atom and 4 F fewer is metastable by about 1.0 eV.", "r²SCAN+rVV10": 4.65, "HSE06-D3(BJ)": 4.19, "rev-vdW-DF2": 3.99, "RPBE": 1.18}, {"member": "OCH₃", "note": "[Sn with 4 OCH₃] → [vacancy] + Sn(OCH₃)₄. By a learned potential, the surface with 4 OCH₃ on its Sn atom and 4 F fewer is metastable by about 0.4 eV.", "r²SCAN+rVV10": 4.76, "HSE06-D3(BJ)": 4.08, "rev-vdW-DF2": 3.75, "RPBE": 0.88, "ωB97M-V": 4.6}, {"member": "OH", "note": "[Sn with 4 OH] → [vacancy] + Sn(OH)₄. On the surface SnH₄O₄F₂ is held as an anion, with a Bader charge of -1.2. With 4 OH, 2 OH lie under the surface, and no way there was calculated. So that state's energy isn't that of binding on top. Its own record lists a doubt.", "r²SCAN+rVV10": 5.77, "HSE06-D3(BJ)": 5.42, "rev-vdW-DF2": 4.75, "RPBE": 2.85, "ωB97M-V": 5.52}, {"member": "SCH₃", "note": "[Sn with 4 SCH₃] → [vacancy] + Sn(SCH₃)₄. With 4 SCH₃, the Sn atom has moved 2.9 Å from its site, and is already partly removed. By a learned potential, the surface with 4 SCH₃ on its Sn atom and 4 F fewer is metastable by about 0.7 eV.", "r²SCAN+rVV10": 3.8, "HSE06-D3(BJ)": 3.6, "rev-vdW-DF2": 3.25, "RPBE": 0.91, "ωB97M-V": 3.54}, {"member": "acac", "note": "[Sn with 4 acac] → [vacancy] + Sn(acac)₄. On the surface SnC₂₀H₂₈O₈ is held as a cation, with a Bader charge of +0.8. With 4 acac, the Sn atom has moved 4.7 Å from its site, and is already partly removed. Its own record lists a doubt.", "r²SCAN+rVV10": 4.77, "HSE06-D3(BJ)": 4.54, "rev-vdW-DF2": 4.08, "RPBE": 1.25, "ωB97M-V": 4.81}, {"member": "hfac", "note": "[Sn with 4 hfac] → [vacancy] + Sn(hfac)₄. With 4 hfac, the Sn atom has moved 5.5 Å from its site, and is already partly removed. Its own record lists a doubt.", "r²SCAN+rVV10": 2.33, "HSE06-D3(BJ)": 1.62, "rev-vdW-DF2": 1.33, "RPBE": -1.64, "ωB97M-V": 2.25}, {"member": "tfac", "note": "[Sn with 4 tfac] → [vacancy] + Sn(tfac)₄. On the surface SnC₂₀H₁₆O₈F₁₂ is held as a cation, with a Bader charge of +0.4. With 4 tfac, the Sn atom has moved 5.5 Å from its site, and is already partly removed. By a learned potential, the surface with 4 tfac on its Sn atom and 4 F fewer is metastable by about 0.2 eV. Its own record lists a doubt.", "r²SCAN+rVV10": 3.79, "HSE06-D3(BJ)": 3.54, "rev-vdW-DF2": 2.91, "RPBE": 0.2, "ωB97M-V": 3.78}], "agreement": {"margin": 0.03, "all methods but RPBE": {"on_each_member's_sign": {"agree": 16, "disagree": 0}, "on_each_pair's_order": {"agree": 107, "disagree": 10, "too_close_to_tell": 3}}, "all methods": {"on_each_member's_sign": {"agree": 11, "disagree": 5}, "on_each_pair's_order": {"agree": 98, "disagree": 19, "too_close_to_tell": 3}}, "HSE06-D3(BJ) against r²SCAN+rVV10": {"on_each_member's_sign": {"agree": 16, "disagree": 0}, "on_each_pair's_order": {"agree": 111, "disagree": 4, "too_close_to_tell": 5}, "mean_difference": -0.334, "mean_absolute_difference_as_percent_of_the_mean_size": 9.2, "mean_absolute_difference_in_changes_between_members_as_percent_of_their_mean_size": 14.9}, "rev-vdW-DF2 against r²SCAN+rVV10": {"on_each_member's_sign": {"agree": 16, "disagree": 0}, "on_each_pair's_order": {"agree": 108, "disagree": 8, "too_close_to_tell": 4}, "mean_difference": -0.783, "mean_absolute_difference_as_percent_of_the_mean_size": 21.3, "mean_absolute_difference_in_changes_between_members_as_percent_of_their_mean_size": 17.9}, "ωB97M-V against r²SCAN+rVV10": {"on_each_member's_sign": {"agree": 15, "disagree": 0}, "on_each_pair's_order": {"agree": 101, "disagree": 0, "too_close_to_tell": 4}, "mean_difference": -0.167, "mean_absolute_difference_as_percent_of_the_mean_size": 4.8, "mean_absolute_difference_in_changes_between_members_as_percent_of_their_mean_size": 8.8}, "RPBE against r²SCAN+rVV10": {"on_each_member's_sign": {"agree": 11, "disagree": 5}, "on_each_pair's_order": {"agree": 99, "disagree": 17, "too_close_to_tell": 4}, "mean_difference": -3.11, "mean_absolute_difference_as_percent_of_the_mean_size": 84.3, "mean_absolute_difference_in_changes_between_members_as_percent_of_their_mean_size": 49.4}}}, {"quantity": "the energy of the whole removal from this site, in eV", "methods_and_checks": ["A model of a step in thermal atomic layer etching. Materials and reagents are varied systematically, so this pair needn't be a known or workable etch. Each value is the energy of its equation's right side less the left, so a large positive one is a very unfavourable step. What isn't in square brackets is a gas. Each gas is the one written molecule, though some would condense or form dimers, as those of Al and Ga do strongly. Plane-wave PAW DFT, with no zero-point terms. Learned potentials proposed the structures, r²SCAN+rVV10 converged them, and any other method is a single point on those. RPBE has no dispersion term, so can put a state that dispersion binds, as it does a large adsorbed molecule, far too high. This sort missed our check against the temperatures at which chlorosilanes and TiCl₄ begin to etch fluoride powders, which tests only an order. Over 17 cases, the energy of an atom's whole removal from one flat face in r²SCAN+rVV10 put 28 of 38 like pairs (74%) in the measured order, where the mark was 75% and chance gives 50%. Those cases rest on seven slabs, and no other ligand or sort of surface was tested. With two or more ligands on the atom, one search alone can miss a far lower form. "], "members": [{"member": "Br", "note": "[surface] + 4 HBr → [vacancy] + SnBr₄ + 4 HF.", "r²SCAN+rVV10": 2.4, "HSE06-D3(BJ)": 1.42, "rev-vdW-DF2": 1.1, "RPBE": -0.59, "ωB97M-V": 2.05}, {"member": "CF₃COO", "note": "[surface] + 4 CF₃COOH → [vacancy] + Sn(CF₃COO)₄ + 4 HF.", "r²SCAN+rVV10": 4.22, "HSE06-D3(BJ)": 3.95, "rev-vdW-DF2": 3.1, "RPBE": 2.07, "ωB97M-V": 4.11}, {"member": "CH₃", "note": "[surface] + 4 CH₄ → [vacancy] + Sn(CH₃)₄ + 4 HF. Its own record lists a doubt.", "r²SCAN+rVV10": 7.9, "HSE06-D3(BJ)": 6.75, "rev-vdW-DF2": 6.31, "RPBE": 4.63, "ωB97M-V": 7.22}, {"member": "CH₃COO", "note": "[surface] + 4 CH₃COOH → [vacancy] + Sn(CH₃COO)₄ + 4 HF.", "r²SCAN+rVV10": 3.85, "HSE06-D3(BJ)": 3.56, "rev-vdW-DF2": 2.75, "RPBE": 1.76, "ωB97M-V": 3.7}, {"member": "Cl", "note": "[surface] + 4 HCl → [vacancy] + SnCl₄ + 4 HF.", "r²SCAN+rVV10": 3.1, "HSE06-D3(BJ)": 2.21, "rev-vdW-DF2": 1.8, "RPBE": 0.1, "ωB97M-V": 2.72}, {"member": "C₂H₅", "note": "[surface] + 4 C₂H₆ → [vacancy] + Sn(C₂H₅)₄ + 4 HF. Its own record lists a doubt.", "r²SCAN+rVV10": 8.05, "HSE06-D3(BJ)": 6.93, "rev-vdW-DF2": 6.41, "RPBE": 5.03, "ωB97M-V": 7.39}, {"member": "H", "note": "[surface] + 4 H₂ → [vacancy] + SnH₄ + 4 HF.", "r²SCAN+rVV10": 6.12, "HSE06-D3(BJ)": 4.85, "rev-vdW-DF2": 4.67, "RPBE": 2.66, "ωB97M-V": 5.39}, {"member": "HCOO", "note": "[surface] + 4 HCOOH → [vacancy] + Sn(HCOO)₄ + 4 HF.", "r²SCAN+rVV10": 4.0, "HSE06-D3(BJ)": 3.75, "rev-vdW-DF2": 2.9, "RPBE": 1.85, "ωB97M-V": 3.89}, {"member": "I", "note": "[surface] + 4 HI → [vacancy] + SnI₄ + 4 HF.", "r²SCAN+rVV10": 2.03, "HSE06-D3(BJ)": 0.91, "rev-vdW-DF2": 0.72, "RPBE": -0.96, "ωB97M-V": 1.71}, {"member": "NH₂", "note": "[surface] + 4 NH₃ → [vacancy] + Sn(NH₂)₄ + 4 HF.", "r²SCAN+rVV10": 6.84, "HSE06-D3(BJ)": 5.95, "rev-vdW-DF2": 5.36, "RPBE": 3.76, "ωB97M-V": 6.33}, {"member": "NMe₂", "note": "[surface] + 4 HNMe₂ → [vacancy] + Sn(NMe₂)₄ + 4 HF.", "r²SCAN+rVV10": 6.94, "HSE06-D3(BJ)": 6.07, "rev-vdW-DF2": 5.4, "RPBE": 4.42, "ωB97M-V": 6.43}, {"member": "OCH₃", "note": "[surface] + 4 CH₃OH → [vacancy] + Sn(OCH₃)₄ + 4 HF.", "r²SCAN+rVV10": 5.82, "HSE06-D3(BJ)": 5.17, "rev-vdW-DF2": 4.38, "RPBE": 2.93, "ωB97M-V": 5.48}, {"member": "OH", "note": "[surface] + 4 H₂O → [vacancy] + Sn(OH)₄ + 4 HF. Its own record lists a doubt.", "r²SCAN+rVV10": 5.71, "HSE06-D3(BJ)": 5.04, "rev-vdW-DF2": 4.31, "RPBE": 2.65, "ωB97M-V": 5.34}, {"member": "SCH₃", "note": "[surface] + 4 CH₃SH → [vacancy] + Sn(SCH₃)₄ + 4 HF.", "r²SCAN+rVV10": 4.0, "HSE06-D3(BJ)": 2.95, "rev-vdW-DF2": 2.55, "RPBE": 1.17, "ωB97M-V": 3.65}, {"member": "acac", "note": "[surface] + 4 Hacac → [vacancy] + Sn(acac)₄ + 4 HF. Its own record lists a doubt.", "r²SCAN+rVV10": 4.79, "HSE06-D3(BJ)": 4.52, "rev-vdW-DF2": 3.87, "RPBE": 3.62, "ωB97M-V": 4.35}, {"member": "hfac", "note": "[surface] + 4 Hhfac → [vacancy] + Sn(hfac)₄ + 4 HF. Its own record lists a doubt.", "r²SCAN+rVV10": 4.12, "HSE06-D3(BJ)": 3.95, "rev-vdW-DF2": 3.24, "RPBE": 3.04, "ωB97M-V": 3.83}, {"member": "tfac", "note": "[surface] + 4 Htfac → [vacancy] + Sn(tfac)₄ + 4 HF. Its own record lists a doubt.", "r²SCAN+rVV10": 4.42, "HSE06-D3(BJ)": 4.19, "rev-vdW-DF2": 3.52, "RPBE": 3.27, "ωB97M-V": 4.0}], "agreement": {"margin": 0.03, "all methods but RPBE": {"on_each_member's_sign": {"agree": 17, "disagree": 0}, "on_each_pair's_order": {"agree": 129, "disagree": 6, "too_close_to_tell": 1}}, "all methods": {"on_each_member's_sign": {"agree": 15, "disagree": 2}, "on_each_pair's_order": {"agree": 120, "disagree": 15, "too_close_to_tell": 1}}, "HSE06-D3(BJ) against r²SCAN+rVV10": {"on_each_member's_sign": {"agree": 17, "disagree": 0}, "on_each_pair's_order": {"agree": 131, "disagree": 3, "too_close_to_tell": 2}, "mean_difference": -0.714, "mean_absolute_difference_as_percent_of_the_mean_size": 14.4, "mean_absolute_difference_in_changes_between_members_as_percent_of_their_mean_size": 21.5}, "rev-vdW-DF2 against r²SCAN+rVV10": {"on_each_member's_sign": {"agree": 17, "disagree": 0}, "on_each_pair's_order": {"agree": 133, "disagree": 2, "too_close_to_tell": 1}, "mean_difference": -1.29, "mean_absolute_difference_as_percent_of_the_mean_size": 26.0, "mean_absolute_difference_in_changes_between_members_as_percent_of_their_mean_size": 13.6}, "ωB97M-V against r²SCAN+rVV10": {"on_each_member's_sign": {"agree": 17, "disagree": 0}, "on_each_pair's_order": {"agree": 131, "disagree": 4, "too_close_to_tell": 1}, "mean_difference": -0.395, "mean_absolute_difference_as_percent_of_the_mean_size": 8.0, "mean_absolute_difference_in_changes_between_members_as_percent_of_their_mean_size": 10.1}, "RPBE against r²SCAN+rVV10": {"on_each_member's_sign": {"agree": 15, "disagree": 2}, "on_each_pair's_order": {"agree": 122, "disagree": 12, "too_close_to_tell": 2}, "mean_difference": -2.52, "mean_absolute_difference_as_percent_of_the_mean_size": 50.9, "mean_absolute_difference_in_changes_between_members_as_percent_of_their_mean_size": 40.3}}}, {"quantity": "the energy of the whole removal from the bulk crystal, in eV", "methods_and_checks": ["A model of a step in thermal atomic layer etching. Materials and reagents are varied systematically, so this pair needn't be a known or workable etch. Each value is the energy of its equation's right side less the left, so a large positive one is a very unfavourable step. What isn't in square brackets is a gas. Each gas is the one written molecule, though some would condense or form dimers, as those of Al and Ga do strongly. Plane-wave PAW DFT, with no zero-point terms. Learned potentials proposed the structures, r²SCAN+rVV10 converged them, and any other method is a single point on those. RPBE has no dispersion term, so can put a state that dispersion binds, as it does a large adsorbed molecule, far too high. This sort missed our check against the temperatures at which chlorosilanes and TiCl₄ begin to etch fluoride powders, which tests only an order. Over 17 cases, the energy of an atom's whole removal from one flat face in r²SCAN+rVV10 put 28 of 38 like pairs (74%) in the measured order, where the mark was 75% and chance gives 50%. Those cases rest on seven slabs, and no other ligand or sort of surface was tested. With two or more ligands on the atom, one search alone can miss a far lower form. "], "members": [{"member": "Br", "note": "[Sn's share of the crystal] + 4 HBr → SnBr₄ + 4 HF.", "r²SCAN+rVV10": -0.03, "HSE06-D3(BJ)": -0.88, "rev-vdW-DF2": -0.71, "RPBE": -1.77, "ωB97M-V": -0.29}, {"member": "CF₃COO", "note": "[Sn's share of the crystal] + 4 CF₃COOH → Sn(CF₃COO)₄ + 4 HF.", "r²SCAN+rVV10": 1.79, "HSE06-D3(BJ)": 1.65, "rev-vdW-DF2": 1.29, "RPBE": 0.9, "ωB97M-V": 1.77}, {"member": "CH₃", "note": "[Sn's share of the crystal] + 4 CH₄ → Sn(CH₃)₄ + 4 HF. Its own record lists a doubt.", "r²SCAN+rVV10": 5.47, "HSE06-D3(BJ)": 4.45, "rev-vdW-DF2": 4.49, "RPBE": 3.46, "ωB97M-V": 4.89}, {"member": "CH₃COO", "note": "[Sn's share of the crystal] + 4 CH₃COOH → Sn(CH₃COO)₄ + 4 HF.", "r²SCAN+rVV10": 1.42, "HSE06-D3(BJ)": 1.26, "rev-vdW-DF2": 0.94, "RPBE": 0.59, "ωB97M-V": 1.37}, {"member": "Cl", "note": "[Sn's share of the crystal] + 4 HCl → SnCl₄ + 4 HF.", "r²SCAN+rVV10": 0.67, "HSE06-D3(BJ)": -0.09, "rev-vdW-DF2": -0.01, "RPBE": -1.07, "ωB97M-V": 0.39}, {"member": "C₂H₅", "note": "[Sn's share of the crystal] + 4 C₂H₆ → Sn(C₂H₅)₄ + 4 HF. Its own record lists a doubt.", "r²SCAN+rVV10": 5.62, "HSE06-D3(BJ)": 4.63, "rev-vdW-DF2": 4.6, "RPBE": 3.85, "ωB97M-V": 5.06}, {"member": "H", "note": "[Sn's share of the crystal] + 4 H₂ → SnH₄ + 4 HF.", "r²SCAN+rVV10": 3.69, "HSE06-D3(BJ)": 2.55, "rev-vdW-DF2": 2.86, "RPBE": 1.49, "ωB97M-V": 3.05}, {"member": "HCOO", "note": "[Sn's share of the crystal] + 4 HCOOH → Sn(HCOO)₄ + 4 HF.", "r²SCAN+rVV10": 1.57, "HSE06-D3(BJ)": 1.45, "rev-vdW-DF2": 1.09, "RPBE": 0.67, "ωB97M-V": 1.56}, {"member": "I", "note": "[Sn's share of the crystal] + 4 HI → SnI₄ + 4 HF.", "r²SCAN+rVV10": -0.4, "HSE06-D3(BJ)": -1.39, "rev-vdW-DF2": -1.09, "RPBE": -2.13, "ωB97M-V": -0.63}, {"member": "NH₂", "note": "[Sn's share of the crystal] + 4 NH₃ → Sn(NH₂)₄ + 4 HF.", "r²SCAN+rVV10": 4.41, "HSE06-D3(BJ)": 3.65, "rev-vdW-DF2": 3.54, "RPBE": 2.58, "ωB97M-V": 3.99}, {"member": "NMe₂", "note": "[Sn's share of the crystal] + 4 HNMe₂ → Sn(NMe₂)₄ + 4 HF.", "r²SCAN+rVV10": 4.51, "HSE06-D3(BJ)": 3.77, "rev-vdW-DF2": 3.59, "RPBE": 3.24, "ωB97M-V": 4.09}, {"member": "OCH₃", "note": "[Sn's share of the crystal] + 4 CH₃OH → Sn(OCH₃)₄ + 4 HF.", "r²SCAN+rVV10": 3.39, "HSE06-D3(BJ)": 2.87, "rev-vdW-DF2": 2.57, "RPBE": 1.76, "ωB97M-V": 3.14}, {"member": "OH", "note": "[Sn's share of the crystal] + 4 H₂O → Sn(OH)₄ + 4 HF. Its own record lists a doubt.", "r²SCAN+rVV10": 3.27, "HSE06-D3(BJ)": 2.74, "rev-vdW-DF2": 2.5, "RPBE": 1.47, "ωB97M-V": 3.01}, {"member": "SCH₃", "note": "[Sn's share of the crystal] + 4 CH₃SH → Sn(SCH₃)₄ + 4 HF.", "r²SCAN+rVV10": 1.57, "HSE06-D3(BJ)": 0.65, "rev-vdW-DF2": 0.74, "RPBE": -0.01, "ωB97M-V": 1.32}, {"member": "acac", "note": "[Sn's share of the crystal] + 4 Hacac → Sn(acac)₄ + 4 HF. Its own record lists a doubt.", "r²SCAN+rVV10": 2.36, "HSE06-D3(BJ)": 2.22, "rev-vdW-DF2": 2.06, "RPBE": 2.44, "ωB97M-V": 2.01}, {"member": "hfac", "note": "[Sn's share of the crystal] + 4 Hhfac → Sn(hfac)₄ + 4 HF. Its own record lists a doubt.", "r²SCAN+rVV10": 1.68, "HSE06-D3(BJ)": 1.65, "rev-vdW-DF2": 1.43, "RPBE": 1.86, "ωB97M-V": 1.5}, {"member": "tfac", "note": "[Sn's share of the crystal] + 4 Htfac → Sn(tfac)₄ + 4 HF. Its own record lists a doubt.", "r²SCAN+rVV10": 1.99, "HSE06-D3(BJ)": 1.89, "rev-vdW-DF2": 1.71, "RPBE": 2.1, "ωB97M-V": 1.67}], "agreement": {"margin": 0.03, "all methods but RPBE": {"on_each_member's_sign": {"agree": 15, "disagree": 1, "too_close_to_tell": 1}, "on_each_pair's_order": {"agree": 129, "disagree": 6, "too_close_to_tell": 1}}, "all methods": {"on_each_member's_sign": {"agree": 14, "disagree": 1, "too_close_to_tell": 2}, "on_each_pair's_order": {"agree": 120, "disagree": 15, "too_close_to_tell": 1}}, "HSE06-D3(BJ) against r²SCAN+rVV10": {"on_each_member's_sign": {"agree": 15, "disagree": 1, "too_close_to_tell": 1}, "on_each_pair's_order": {"agree": 131, "disagree": 3, "too_close_to_tell": 2}, "mean_difference": -0.583, "mean_absolute_difference_as_percent_of_the_mean_size": 22.6, "mean_absolute_difference_in_changes_between_members_as_percent_of_their_mean_size": 21.6}, "rev-vdW-DF2 against r²SCAN+rVV10": {"on_each_member's_sign": {"agree": 15, "disagree": 0, "too_close_to_tell": 2}, "on_each_pair's_order": {"agree": 133, "disagree": 2, "too_close_to_tell": 1}, "mean_difference": -0.669, "mean_absolute_difference_as_percent_of_the_mean_size": 26.0, "mean_absolute_difference_in_changes_between_members_as_percent_of_their_mean_size": 13.7}, "ωB97M-V against r²SCAN+rVV10": {"on_each_member's_sign": {"agree": 16, "disagree": 0, "too_close_to_tell": 1}, "on_each_pair's_order": {"agree": 131, "disagree": 4, "too_close_to_tell": 1}, "mean_difference": -0.299, "mean_absolute_difference_as_percent_of_the_mean_size": 11.6, "mean_absolute_difference_in_changes_between_members_as_percent_of_their_mean_size": 10.1}, "RPBE against r²SCAN+rVV10": {"on_each_member's_sign": {"agree": 14, "disagree": 1, "too_close_to_tell": 2}, "on_each_pair's_order": {"agree": 122, "disagree": 12, "too_close_to_tell": 2}, "mean_difference": -1.27, "mean_absolute_difference_as_percent_of_the_mean_size": 50.8, "mean_absolute_difference_in_changes_between_members_as_percent_of_their_mean_size": 40.3}}}]}